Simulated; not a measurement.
{"material": "amorphous SiO₂/largely crystalline HfO₂ with an oxide layer of 50% Sc and 50% Zr", "family": "dipole layers between amorphous silica and largely crystalline hafnia", "design": {"dopant": "Sc", "codopant": "Zr", "share": 50}, "added_cations_1e14_per_cm2": {"Sc": 3.63, "Zr": 3.63}, "method": "Learned potentials made this structure. NEP89 quenched the two films, and PET-MAD relaxed them, and then, with every mass set to 25 u, melted the middle of the stack at 5000 K, held it at 3200 K for 4.5 ps, cooled it to 1400 K in 9 ps and then to 100 K, and relaxed it. r²SCAN at 500 eV (PAW, Γ point, dipole correction) then relaxed it for up to 12 steps, towards 0.12 eV/Å. Atoms tagged 0 stayed where the potentials put them, and those tagged 2 moved as one body. The undoped stacks' and crystalline oxides' values were calculated beforehand in the DFT code, with the same PAW files. A threshold shift is the vacuum step of a blank, which is the same stack with a layer of HfO₂, less this stack's.", "check_against_measurements": "This method missed its check: for six elements, differences between mean shifts were 0.32 V off, where 0.25 was allowed and predicting no change gives 0.44. That supports a large change's direction, and not its size. The other quantities are unchecked. Measured with Sc alone, in other stacks: −0.05 V for a whole film of its oxide, with fixed charge taken out (Adachi et al., ECS Transactions 11(4), 157, 2007). No measured shift was compared for Zr.", "limits": "There is no silicon channel, gate metal or fixed charge, and the layer was put at the interface by hand. The potentials have no explicit long-range electrostatics. PET-MAD's energies favour large dipoles more than r²SCAN's do, so it probably exaggerates differences between layers. The slab's free faces can set its gap. The melt's height is fixed by an assumed volume for each oxide, which the added thickness mostly repeats.", "note": "This is one small glass. Its step scatters from glass to glass by 0.6 to 1.2 V, depending on the layer, so only the mean of many is a prediction. A state's shares are as the DFT code divides it among the atoms, and another division would give other shares.", "zero_of_the_shifts": "The blank only adds HfO₂ to HfO₂, which should shift nothing, yet its vacuum step lies 0.26 ± 0.05 V from that of the stack with no layer, for an unknown cause. So the zero of these shifts is unsure by about that much, and those from the blank were mostly more negative than the measured ones. This layer's mean shift is negative from the blank and positive from the stack with no layer, so the calculation doesn't show which way it moves a threshold.", "threshold_shift_of_all_cells_V": {"mean": -0.01, "standard_error": 0.059, "cells": 127, "mean_from_the_stack_with_no_layer": 0.251}, "r2SCAN": {"vacuum_step_hafnia_less_silica_eV": -0.761, "slab_gap_eV": 3.9, "highest_filled_state_shares": {"Si": 0.0, "O": 0.94, "Hf": 0.06, "Sc": 0.0, "Zr": 0.0}, "lowest_empty_state_shares": {"Si": 0.0, "O": 0.36, "Hf": 0.12, "Sc": 0.1, "Zr": 0.41}, "threshold_shift_V": -0.783, "largest_force_left_eV_per_angstrom": 0.078, "dopants": {"Sc": {"effective_coordination_number": 4.55, "oxygen_bond_angstrom": 2.047, "share_of_its_oxygens_on_Si": 0.31, "share_of_its_oxygens_on_Hf": 0.5}, "Zr": {"effective_coordination_number": 5.47, "oxygen_bond_angstrom": 2.093, "share_of_its_oxygens_on_Si": 0.15, "share_of_its_oxygens_on_Hf": 0.8}}, "Si_O_Si_bridges": 43, "oxygens_on_one_Si": 10, "O_O_bonds": 0}, "structure_from_the_learned_potentials": {"cell_angstrom": [10.5, 10.5, 29.0], "elements": "Si O Si Si Si O O O O Si O O Si O O O O O Si O O Si O O Si Si O Si O Si O O O O Si O O Si O Si O O O Si Si O Si Si Si O Si O O O Si O O O O O O O O Si O O O O O Si O O Hf O Hf O O O O O O Hf O O O Hf Hf O Hf O O Hf Hf Hf O O Hf O Hf O O Hf Hf Hf O Hf O O O Hf O O Hf Hf Hf O O O O O O Hf O O Hf O O O O O O O O O O Hf O O Hf Hf O O O O O Sc O O Zr Zr Zr O O O O O Zr Sc Sc O O O O O O Sc", "tags": "0000100111000100000111001101100111011011100001101100001110011011110010002212121222122121222221112111211221222211221221211221112222211111121111111111111111111111111111", "positions_angstrom": [[8.664, 9.329, 6.303], [10.185, 8.838, 6.242], [7.684, 6.596, 6.156], [7.259, 2.282, 8.582], [9.718, 7.009, 13.272], [2.057, 10.131, 6.224], [5.978, 1.662, 7.788], [0.836, 7.446, 10.506], [4.44, 6.848, 12.517], [2.809, 2.397, 9.109], [9.453, 3.037, 5.309], [3.985, 9.291, 7.699], [4.941, 5.082, 6.329], [8.012, 10.374, 11.761], [10.035, 4.465, 7.558], [1.264, 8.725, 8.288], [8.048, 9.364, 7.823], [1.68, 3.224, 8.355], [7.469, 8.053, 8.622], [8.76, 8.442, 19.378], [3.683, 7.374, 9.804], [2.608, 9.717, 16.026], [6.226, 5.941, 5.813], [8.746, 0.332, 5.692], [5.261, 4.364, 9.244], [3.963, 6.337, 11.075], [8.416, 2.32, 7.466], [7.39, 1.338, 11.416], [4.174, 3.179, 9.354], [5.539, 1.998, 6.242], [4.389, 0.881, 5.972], [0.073, 5.899, 12.424], [9.933, 9.6, 10.097], [7.798, 1.496, 9.859], [3.386, 0.126, 7.013], [2.201, 1.996, 10.537], [0.408, 4.924, 9.978], [2.026, 5.938, 6.176], [7.603, 0.543, 17.729], [4.964, 10.298, 11.784], [6.751, 3.741, 9.119], [6.88, 1.986, 5.319], [7.811, 8.13, 5.555], [4.512, 8.522, 9.0], [0.859, 4.606, 8.472], [7.67, 2.499, 12.453], [2.04, 0.677, 11.413], [1.22, 8.806, 6.666], [0.974, 5.955, 11.083], [5.098, 5.278, 10.559], [9.922, 4.499, 5.929], [8.8, 5.603, 5.534], [1.813, 5.718, 7.777], [5.887, 7.891, 8.482], [8.753, 9.112, 11.097], [2.528, 5.585, 11.307], [7.94, 9.659, 14.995], [4.932, 5.23, 7.933], [3.539, 5.602, 5.711], [1.913, 9.844, 10.546], [9.938, 0.955, 16.164], [0.9, 5.006, 5.413], [4.868, 9.534, 10.342], [0.852, 8.879, 9.818], [7.829, 8.131, 10.191], [3.997, 6.064, 18.532], [4.967, 3.49, 6.018], [1.839, 7.519, 5.923], [1.144, 1.06, 12.674], [8.409, 1.913, 5.895], [7.998, 6.759, 7.77], [3.024, 1.074, 8.257], [6.192, 5.147, 22.165], [7.304, 3.397, 21.875], [2.54, 6.904, 19.664], [10.025, 10.395, 21.677], [6.561, 1.52, 15.187], [7.634, 1.648, 23.689], [9.74, 2.95, 17.691], [4.825, 1.645, 23.641], [10.024, 3.39, 21.673], [3.528, 10.394, 23.264], [10.26, 8.615, 16.668], [2.055, 10.394, 21.872], [7.305, 10.4, 21.875], [0.05, 8.655, 18.663], [0.94, 1.644, 22.154], [6.238, 5.206, 20.011], [0.942, 8.645, 22.157], [2.383, 8.646, 23.686], [2.383, 1.647, 23.68], [8.78, 3.395, 23.262], [0.942, 5.143, 22.155], [9.53, 3.495, 19.672], [8.488, 1.965, 19.994], [6.372, 8.828, 20.045], [6.193, 8.649, 22.163], [1.232, 7.007, 18.14], [7.544, 6.845, 19.642], [1.828, 3.168, 17.608], [4.776, 10.398, 21.681], [5.971, 9.918, 15.183], [5.682, 4.813, 18.132], [8.779, 10.397, 23.264], [7.636, 5.146, 23.691], [0.701, 1.302, 17.852], [10.077, 1.646, 23.633], [4.826, 5.146, 23.639], [2.054, 6.895, 21.873], [6.189, 1.648, 22.164], [9.866, 5.614, 16.277], [3.47, 0.399, 12.238], [3.528, 6.894, 23.265], [3.526, 3.395, 23.264], [7.937, 0.076, 19.61], [10.022, 6.894, 21.673], [4.826, 8.644, 23.636], [1.739, 5.014, 20.061], [2.383, 5.144, 23.685], [8.977, 3.392, 15.118], [6.144, 1.089, 19.957], [8.782, 6.895, 23.265], [7.636, 8.651, 23.69], [0.854, 2.277, 19.781], [2.726, 3.191, 19.498], [3.833, 0.101, 15.345], [4.775, 6.895, 21.68], [10.078, 5.143, 23.63], [4.775, 3.395, 21.681], [2.055, 3.396, 21.868], [10.078, 8.64, 23.633], [5.597, 7.924, 15.401], [1.32, 8.547, 20.146], [3.326, 1.303, 19.545], [8.856, 5.371, 19.492], [8.019, 2.011, 16.524], [7.114, 3.826, 17.061], [7.304, 6.898, 21.88], [4.676, 10.336, 19.437], [2.606, 1.277, 14.096], [10.062, 0.094, 18.862], [5.235, 9.704, 17.372], [4.246, 3.415, 17.996], [0.207, 7.731, 14.352], [1.527, 10.111, 14.854], [0.972, 6.899, 16.122], [4.616, 5.424, 16.103], [5.527, 9.732, 13.189], [4.712, 7.722, 17.359], [0.213, 3.826, 16.049], [3.357, 3.803, 16.091], [4.075, 2.784, 14.369], [1.877, 5.11, 15.667], [9.325, 8.308, 12.361], [8.429, 6.394, 13.964], [6.564, 6.721, 17.844], [9.874, 9.663, 15.089], [8.022, 5.126, 15.422], [6.149, 2.836, 13.704], [3.764, 8.504, 19.101], [1.648, 2.527, 15.236], [2.011, 10.349, 17.4], [5.745, 1.217, 11.531], [6.371, 4.709, 14.209], [2.884, 8.131, 16.183], [5.218, 6.333, 14.255]]}, "structure_after_r2SCAN": {"cell_angstrom": [10.5, 10.5, 29.0], "elements": "Si O Si Si Si O O O O Si O O Si O O O O O Si O O Si O O Si Si O Si O Si O O O O Si O O Si O Si O O O Si Si O Si Si Si O Si O O O Si O O O O O O O O Si O O O O O Si O O Hf O Hf O O O O O O Hf O O O Hf Hf O Hf O O Hf Hf Hf O O Hf O Hf O O Hf Hf Hf O Hf O O O Hf O O Hf Hf Hf O O O O O O Hf O O Hf O O O O O O O O O O Hf O O Hf Hf O O O O O Sc O O Zr Zr Zr O O O O O Zr Sc Sc O O O O O O Sc", "tags": "0000100111000100000111001101100111011011100001101100001110011011110010002212121222122121222221112111211221222211221221211221112222211111121111111111111111111111111111", "positions_angstrom": [[8.664, 9.329, 6.303], [10.185, 8.838, 6.242], [7.684, 6.596, 6.156], [7.259, 2.282, 8.582], [9.696, 6.875, 13.232], [2.057, 10.131, 6.224], [5.978, 1.662, 7.788], [0.86, 7.399, 10.516], [4.464, 6.818, 12.507], [2.799, 2.391, 9.118], [9.453, 3.037, 5.309], [3.985, 9.291, 7.699], [4.941, 5.082, 6.329], [8.068, 10.318, 11.743], [10.035, 4.465, 7.558], [1.264, 8.725, 8.288], [8.048, 9.364, 7.823], [1.68, 3.224, 8.355], [7.469, 8.053, 8.622], [8.84, 8.158, 19.229], [3.686, 7.38, 9.814], [2.713, 9.507, 15.947], [6.226, 5.941, 5.813], [8.746, 0.332, 5.692], [5.256, 4.356, 9.242], [3.969, 6.325, 11.072], [8.416, 2.32, 7.466], [7.479, 1.287, 11.395], [4.167, 3.173, 9.368], [5.539, 1.998, 6.242], [4.389, 0.881, 5.972], [0.039, 5.773, 12.372], [9.974, 9.548, 10.118], [7.804, 1.447, 9.821], [3.386, 0.126, 7.013], [2.184, 1.956, 10.533], [0.4, 4.896, 9.967], [2.026, 5.938, 6.176], [7.678, 0.269, 17.562], [5.029, 10.252, 11.774], [6.748, 3.731, 9.126], [6.88, 1.986, 5.319], [7.811, 8.13, 5.555], [4.512, 8.522, 9.0], [0.859, 4.606, 8.472], [7.805, 2.435, 12.418], [2.074, 0.607, 11.374], [1.22, 8.806, 6.666], [0.983, 5.901, 11.079], [5.109, 5.281, 10.543], [9.922, 4.499, 5.929], [8.8, 5.603, 5.534], [1.813, 5.718, 7.777], [5.887, 7.891, 8.482], [8.788, 9.044, 11.099], [2.542, 5.55, 11.293], [8.031, 9.514, 14.894], [4.932, 5.23, 7.933], [3.539, 5.602, 5.711], [1.991, 9.781, 10.496], [10.039, 0.753, 16.054], [0.9, 5.006, 5.413], [4.926, 9.54, 10.306], [0.887, 8.829, 9.826], [7.848, 8.092, 10.182], [4.078, 5.819, 18.404], [4.967, 3.49, 6.018], [1.839, 7.519, 5.923], [1.169, 0.872, 12.647], [8.409, 1.913, 5.895], [7.998, 6.759, 7.77], [3.024, 1.074, 8.257], [6.257, 4.864, 22.025], [7.369, 3.114, 21.734], [2.612, 6.646, 19.535], [10.09, 10.112, 21.537], [6.636, 1.33, 15.085], [7.699, 1.365, 23.548], [9.806, 2.71, 17.582], [4.89, 1.362, 23.5], [10.089, 3.107, 21.533], [3.593, 10.112, 23.124], [10.361, 8.424, 16.552], [2.12, 10.111, 21.732], [7.37, 10.117, 21.735], [0.128, 8.402, 18.54], [1.005, 1.362, 22.014], [6.308, 4.924, 19.879], [1.007, 8.362, 22.016], [2.448, 8.363, 23.546], [2.448, 1.364, 23.54], [8.845, 3.112, 23.122], [1.007, 4.86, 22.015], [9.565, 3.217, 19.557], [8.538, 1.67, 19.847], [6.457, 8.532, 19.908], [6.258, 8.366, 22.023], [1.313, 6.757, 18.007], [7.609, 6.588, 19.526], [1.894, 2.925, 17.47], [4.841, 10.115, 21.541], [6.063, 9.742, 15.176], [5.764, 4.565, 18.007], [8.844, 10.114, 23.124], [7.701, 4.863, 23.551], [0.766, 1.048, 17.754], [10.142, 1.363, 23.493], [4.891, 4.863, 23.499], [2.119, 6.612, 21.733], [6.254, 1.365, 22.024], [9.941, 5.422, 16.139], [3.533, 0.378, 12.16], [3.593, 6.611, 23.125], [3.591, 3.112, 23.124], [7.996, -0.211, 19.448], [10.088, 6.611, 21.533], [4.891, 8.362, 23.496], [1.823, 4.753, 19.926], [2.448, 4.862, 23.545], [9.071, 3.181, 15.027], [6.201, 0.794, 19.803], [8.847, 6.612, 23.124], [7.701, 8.368, 23.55], [0.908, 2.034, 19.644], [2.786, 2.952, 19.365], [3.918, -0.059, 15.306], [4.84, 6.612, 21.54], [10.143, 4.86, 23.49], [4.84, 3.112, 21.541], [2.12, 3.114, 21.728], [10.143, 8.357, 23.492], [5.726, 7.738, 15.322], [1.404, 8.286, 20.014], [3.376, 1.069, 19.433], [8.918, 5.105, 19.374], [8.118, 1.776, 16.398], [7.201, 3.582, 16.941], [7.369, 6.616, 21.74], [4.701, 10.092, 19.312], [2.677, 1.084, 14.044], [10.124, -0.169, 18.738], [5.301, 9.471, 17.276], [4.307, 3.199, 17.869], [0.263, 7.553, 14.253], [1.628, 9.902, 14.777], [1.059, 6.704, 15.996], [4.709, 5.243, 15.977], [5.556, 9.627, 13.152], [4.8, 7.465, 17.252], [0.301, 3.63, 15.974], [3.423, 3.613, 15.976], [4.156, 2.584, 14.294], [1.958, 4.931, 15.588], [9.322, 8.208, 12.354], [8.4, 6.288, 13.931], [6.651, 6.456, 17.719], [9.965, 9.475, 14.97], [8.097, 4.893, 15.338], [6.196, 2.639, 13.616], [3.843, 8.237, 18.988], [1.716, 2.39, 15.082], [2.104, 10.109, 17.327], [5.832, 1.177, 11.581], [6.451, 4.504, 14.111], [2.991, 7.92, 16.067], [5.362, 6.174, 14.163]]}, "run_times": ["melt and quench of 2 cells with the learned potential PET-MAD, 64 runs (166 atoms): 2,042 to 5,586 s each on 4 vCPUs (AMD EPYC, Intel Xeon).", "r²SCAN relaxation, 128 runs (166 atoms): 121 to 901 s each on 16 vCPUs (AMD EPYC, Intel Xeon).", "HSE06 single point, 4 runs (166 atoms): 577 to 1,641 s each on 16 vCPUs (AMD EPYC, Intel Xeon)."]}